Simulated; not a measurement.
{"formula": "LaRhSi", "space_group": "P4/nmm", "property": "Bader charges", "method": {"name": "r²SCAN, with Bader's analysis of the density", "program": "our DFT code", "known_error": "In our tests on over 100 crystals, our DFT code's and VASP's mean charges of an element differed by 0.01 e in the median, and by about 0.3 e at most, in perchlorates, where our DFT code's match a calculation with all the electrons."}, "notes": ["A Bader charge is not an oxidation state: in a salt it's usually smaller, and in an alloy it also counts how the atoms share the space.", "Our own script averages the atoms' charges, and gives any maximum of the density on a bond between two like atoms of a non-metal or metalloid to those atoms.", "Electrons between the atoms, as in an electride, count as an atom's unless the density has a maximum there."], "caution": "The crystal's structure or ground state is in some doubt; see the notes after the results.", "structure": {"origin_choice": 2, "cell": {"a": 4.076, "c": 7.968}, "sites": [["La", "2c", 0.25, 0.25, 0.3103], ["Rh", "2a", 0.75, 0.25, 0], ["Si", "2c", 0.25, 0.25, 0.8354]], "relaxed_in": "r²SCAN", "starting_structure": "a calculated one from the Alexandria database"}, "values": {"mean_charges_e": {"La": 1.25, "Rh": -0.98, "Si": -0.27}, "mean_basin_volumes_Å3": {"La": 27.2, "Rh": 18.3, "Si": 20.7}}, "ground_state": {"method": "r²SCAN", "program": "our DFT code", "energy_above_hull_meV_per_atom": 51, "magnetic_order": "none"}, "notes_on_the_results": {"notes": ["The remaining notes are on the crystal's structure and ground state.", "The crystal lies 51 meV per atom above another structure of this formula, one from the Materials Project in space group P2_13.", "The ground state's bands, in r²SCAN, touch or overlap only slightly, and that functional can close a real gap."]}, "run_times": {"this_property": ["Our DFT code, r²SCAN single point with Bader charges (6 atoms, 648 k-points): 46 s on 4 vCPUs (Intel Xeon)."]}}